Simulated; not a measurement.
{"formula": "Cu3CoSe4", "space_group": "P-43m", "property": "magnetic moments under pressure", "method": {"name": "r²SCAN, from cells of slightly less and more volume with the shape and atoms relaxed, at 0 K", "program": "dft", "known_error": "In our tests of r²SCAN on three strongly magnetic metals, the net moment's fall with pressure was within 12% of the measured one in two of them, but three times too small in YFe₂, and in 29 crystals whose d ln m/d ln V was 1 or more, another meta-GGA found no magnetic order in half, and typically differed by a factor of two in the rest."}, "notes": ["The remaining notes are on the crystal's structure and ground state.", "Without a U, r²SCAN can turn an insulating sulfide or selenide with moments into a metal, as r²SCAN did GaV₄S₈ in our tests, though most such metals had no gap in HSE06 either.", "r²SCAN can give a metal moments that are too large, or that the real one lacks, and can choose the wrong order."], "caution": "The crystal's structure or ground state is in some doubt; see the notes after the results.", "values": {"log_moment_slope_with_log_volume": 0.44, "hydrostatic_bulk_modulus_GPa": 37.5}, "structure": {"cell": {"a": 5.477}, "sites": [["Cu", "3c", 0, 0.5, 0.5], ["Co", "1b", 0.5, 0.5, 0.5], ["Se", "4e", 0.2484, 0.2484, 0.2484]], "relaxed_in": "r²SCAN", "starting_structure": "a calculated one from the Alexandria database"}, "ground_state": {"method": "r²SCAN", "program": "dft", "energy_above_hull_meV_per_atom": 59, "magnetic_order": "antiferromagnetic"}, "notes_on_the_results": {"notes": ["With 2% less and more volume (steps of 0.02 in ln V), and the shape and atoms relaxed, in the same magnetic order, the pressure changes by +0.79 and −0.71 GPa, which is a bulk modulus of 37.5 GPa.", "The integral of the spin density's size, which is 0.46 μB per atom, changes by −0.90% when squeezed and by +0.86% when stretched, so d ln m/d ln V is 0.44.", "The remaining notes are on the crystal's structure and ground state.", "The Co ions lie on a symmetry axis and, by a rough count from the net moment, may have their d level partly filled. Uniform strains that split it led to no clearly lower state, but no run started from a Jahn–Teller distortion that alternates from ion to ion. So r²SCAN could have missed a gap that needs such a distortion, or an order of the orbitals or charges.", "In its magnetic order, a distortion strains the crystal by up to 2.3%, which is averaged out in the structure that is given."]}, "run_times": {"this_property": ["r²SCAN relaxation in a fixed cell, 5 runs (16 atoms, 294 k-points, spin-polarised): from 49 s (2 steps) to 2.4 min (1 step) on 16 vCPUs (Intel Xeon), summing to 7.0 min."]}}